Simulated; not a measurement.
{"formula": "PdCl2", "space_group": "Pnnm", "property": "orbital make-up of the electronic states", "method": {"name": "r²SCAN+rVV10, with Löwdin's projections of the states", "program": "our DFT code", "known_error": "In our tests on 61 crystals, our DFT code and VASP agreed within 0.05 eV on a centre and 1 point on a share nine times in ten, but another choice of orbitals often changes a share by 10 to 60% of itself, and typically moves a centre by 0.1 eV, or by 0.3 for an early metal's d and 0.7 for a metal's p."}, "notes": ["Our DFT code projects the states on free atoms' orbitals, made orthogonal by Löwdin's method, and our own script averages over energy, so counts and shares are approximate.", "A shell's centre is the mean energy of the middle 80% of its filled states, over all its element's atoms, and its marks are the means around their 10% and 90% points. Its count includes its share of the bonds, so a formally empty shell has one too.", "Energies are from the valence-band top, and states are counted down to −12 eV, or −17 for Cl 3p. A shell may have gaps between its marks, so its centre is a mean and needn't be a level. Weight in a distant band can pull a mark far out, and the centre too.", "The shares of the highest filled and the lowest empty state are means over any states that are degenerate with them. Those within 0.3 eV can differ, since a flatter band nearby can outweigh that state.", "The rest of the states lies in shells that aren't named, such as most elements' outer s, or in no orbital, as between the atoms. Most metals' empty p shells aren't projected on, so their neighbours' counts and shares take in part of that weight.", "The remaining notes are on the crystal's structure and ground state.", "A real form can lie above another if it is made at high pressure or temperature. DFT can also misrank two forms, as r²SCAN puts rutile above anatase, and hcp Co above bcc."], "caution": "The crystal's structure or ground state is in some doubt; see the notes after the results.", "structure": {"cell": {"a": 3.675, "b": 10.851, "c": 3.374}, "sites": [["Pd", "2a", 0, 0, 0], ["Cl", "4g", 0.3325, 0.3654, 0]], "relaxed_in": "r²SCAN+rVV10", "starting_structure": "a measured one from the Crystallography Open Database"}, "values": {"filled_shells": {"Pd 4d": {"electrons_per_atom": 8.8, "centre_eV": -1.96, "lower_mark_eV": -5.1, "upper_mark_eV": -0.4}, "Cl 3p": {"electrons_per_atom": 5.3, "centre_eV": -3.4, "lower_mark_eV": -5.4, "upper_mark_eV": -0.8}}, "shares_within_0.3_eV_of_the_valence_band_top_percent": {"Pd 4d": 62, "Cl 3p": 35, "the rest": 4}, "shares_within_0.3_eV_of_the_conduction_band_bottom_percent": {"Pd 4d": 50, "Cl 3p": 44, "the rest": 6}, "shares_of_the_highest_filled_state_percent": {"Cl 3p": 51, "Pd 4d": 48, "the rest": 1}, "shares_of_the_lowest_empty_state_percent": {"Pd 4d": 53, "Cl 3p": 40, "the rest": 7}}, "ground_state": {"method": "r²SCAN+rVV10", "program": "our DFT code", "energy_above_hull_meV_per_atom": 36, "magnetic_order": "none"}, "notes_on_the_results": {"notes": ["The remaining notes are on the crystal's structure and ground state.", "The crystal lies 36 meV per atom above another structure of this formula, one from the Materials Project in space group P2_1/c.", "In our tests on compounds of Rh, Ir, Pd, Pt or Au with oxygen or a halogen, so narrow a gap in r²SCAN+rVV10 was typically 45 to 65% narrower than HSE06's, which may itself be too wide."]}, "run_times": {"this_property": ["Our DFT code, r²SCAN+rVV10 single point with density of states (6 atoms, 168 k-points, 1,275-point k-mesh for the density of states): 14 s on 16 vCPUs (Intel Xeon)."]}}